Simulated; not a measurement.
{"formula": "Sr2ZnSbP", "space_group": "P2_1/m", "property": "effective masses", "method": {"name": "r²SCAN+rVV10 without spin–orbit coupling or phonons, as the bare bands' conductivity masses, averaged over each edge's carriers at 300 K", "program": "The DFT code and BoltzTraP2 26.3.1", "known_error": "In our tests against HSE06 with spin–orbit coupling, r²SCAN's mean masses were 8% off for the electrons of 12 semiconductors and 13% off for the holes of nine, which were mostly too light."}, "notes": ["A carrier's mass is the harmonic mean over directions.", "The distance to the next band is the least at one k-point, among the states within 0.1 eV of the edge.", "Spin–orbit coupling on its heavy atoms can change the masses markedly.", "Coordinates of k are in the reciprocal axes of the conventional cell.", "The remaining notes are on the crystal's structure and ground state.", "Without spin–orbit coupling, a narrow gap in r²SCAN+rVV10 of a compound of Sb, Te, Hg or Tl can be too wide as well as too narrow."], "structure": {"cell": {"a": 7.528, "b": 4.423, "c": 9.309, "beta": 106.76}, "sites": [["Sr", "2e", 0.1894, 0.25, 0.3951], ["Sr", "2e", 0.2263, 0.25, 0.9698], ["Zn", "2e", 0.5143, 0.25, 0.7379], ["Sb", "2e", 0.6901, 0.25, 0.3018], ["P", "2e", 0.8259, 0.25, 0.8234]], "relaxed_in": "r²SCAN+rVV10", "starting_structure": "a calculated one from the Alexandria database"}, "values": {"electron_mass_mₑ": 0.63, "electron_masses_by_direction_mₑ": {"along b": 0.5, "at 10° from the normal to the bc plane": 0.55, "at 10° from c": 1.1}, "electron_density_of_states_mass_mₑ": 1.7, "effective_density_of_conduction_states_at_300_K_per_cm3": 5.7e+19, "conduction_bottom_at": "near k = (0.31, 0.47, −0.17)", "distance_to_the_next_conduction_band_eV": 0.0, "hole_mass_mₑ": 0.24, "hole_masses_by_direction_mₑ": {"along b": 0.099, "at 8° from c": 0.66, "at 8° from the normal to the bc plane": 0.99}, "hole_density_of_states_mass_mₑ": 0.38, "effective_density_of_valence_states_at_300_K_per_cm3": 5.8e+18, "valence_top_at": "Γ", "distance_to_the_next_valence_band_eV": 0.51}, "ground_state": {"method": "r²SCAN+rVV10", "program": "dft", "energy_above_hull_meV_per_atom": 9, "magnetic_order": "none"}, "run_times": {"this_property": ["r²SCAN+rVV10 single point with band energies, 6 runs (10 atoms, 72 k-points): from 9 s (bands at 56 k-points) to 27 s (bands at 285 k-points) on 16 vCPUs (AMD EPYC), summing to 99 s.", "r²SCAN+rVV10 single point with band energies (10 atoms, 72 k-points, bands at 1 k-point): 15 s on 4 vCPUs (AMD EPYC).", "BoltzTraP2, band interpolation and Boltzmann transport (10 atoms, 3 bands, 782 irreducible k-points): 21 s on 4 vCPUs (Intel Xeon).", "Together these used 29 vCPU-minutes."]}}